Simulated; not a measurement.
{"formula": "Zr4In3", "space_group": "P6/mmm", "property": "optical response and colour of a metal", "method": {"name": "r²SCAN", "program": "dft", "known_error": "In our tests on 21 metals, its reflectance near 633 nm missed the measured one by 4 percentage points in the median, but by 19 to 28 in copper, TiN and AuAl₂, and in an earlier test by 38 in VN."}, "notes": ["The spectrum is that of independent particles, without local fields or spin–orbit coupling. The free electrons' damping isn't calculated, but taken as 0.1 eV. The transitions between bands are smeared by 0.1 eV, and their lifetimes, which would smooth peaks and dips, are left out.", "A reflectance is a flat surface's at normal incidence, and the colour is that of its mirror reflection in daylight. They and ε are means over polarisations. The film is free-standing and has that mean ε, and the sunlight is AM1.5G. The sphere is far smaller than the wavelength, and a value for a range is a mean over photon energy.", "The lowest plasmon is taken as the first energy at which ε₁ rises through zero with an ε₂ under 2, or under 5 if that zero is sharp. The strongest peak of energy loss can lie far higher. Over 8 eV ε₁ often grazes zero, so the plasmon can be many eV wide, and another zero could have counted. Its energy hasn't been tested against measurement."], "structure": {"cell": {"a": 5.72, "c": 5.476}, "sites": [["Zr", "2c", "1/3", "2/3", 0], ["Zr", "2e", 0, 0, 0.2349], ["In", "3g", 0.5, 0, 0.5]], "relaxed_in": "r²SCAN", "starting_structure": "a calculated one from the Alexandria database"}, "values": {"unscreened_plasma_energy_of_free_electrons_eV": 3.8, "least_unscreened_plasma_energy_over_polarisations_eV": 3.02, "polarisation_of_plasmon_and_onset": "along c", "lowest_plasmon_eV": 14.59, "interband_onset_eV": null, "reflectance_percent": {"450 nm": 49, "550 nm": 53, "633 nm": 56, "650 nm": 56}, "permittivity_at_633_nm": {"ε1": -0.62, "ε2": 23}, "interband_ε2": {"0.5 eV": 38, "0.75 eV": 58, "1 eV": 43, "1.25 eV": 28, "1.5 eV": 23, "2 eV": 22, "3 eV": 13, "5 eV": 13}, "plasmonic_quality_−ε1/ε2_at_633_nm": 0.03, "colour_CIELAB": {"L*": 78, "a*": 2, "b*": 4, "C*": 5}, "sunlight_absorbed_by_an_opaque_piece_percent": 43, "daylight_through_a_10_nm_film_percent": 24, "width_of_hyperbolic_range_eV": 0.0, "absorption_of_a_small_sphere_in_water_um2_per_um3": {"400 to 700 nm": 16, "700 to 1350 nm": 5.4}, "mean_interband_ε2_from_800_to_2500_nm": 39}, "ground_state": {"method": "r²SCAN", "program": "dft", "energy_above_hull_meV_per_atom": 15, "magnetic_order": "none"}, "notes_on_the_results": {"notes": ["The free electrons' plasma energy is 3.80 eV (3.0 across c and 5.0 along c). The plasmon is given for light polarised along c, where the crystal conducts best. That polarisation's ε₁ first rises through zero at 1.28 eV, but with an ε₂ of 25 that is too damped to count as a plasmon. The lowest zero that is sharp, or has little loss, is the plasmon at 14.59 eV.", "Up to 8 eV, the mean ε₂ of the transitions between bands has local peaks of 60 at 0.8 eV and 17 at 4.6 eV. For light polarised along c, the ε₂ of the transitions between bands is already over 1 at 0.3 eV, the lowest energy that is looked at, so no onset is given. A clear window, in which it stays under 1 just above the plasmon, is looked for only where the plasmon lies under 5 eV.", "At 633 nm, by axis, ε is −1.7 + 21i across c and 1.5 + 27i along c. Depending on the polarisation, it reflects 56% across c and 58% along c, a contrast of 2 points.", "Between 0.5 and 5 eV, a small sphere of it in water absorbs with its most prominent peak at 3.27 eV, where its cross-section for each volume is 33 μm² per μm³ and ε is −0.39 + 8.8i for the polarisation that absorbs most. The sphere's plasmon needs ε₁ near −3.5 and a small ε₂.", "From 0.37 eV to 0.85 eV, ε₁ is negative for one polarisation and positive for another, and that is the widest of several such stretches. But to count as hyperbolic it has to be larger in size than ε₂ in both, and no such range is 0.05 eV wide. Within that stretch it comes nearest at 0.53 eV, where ε is 25 + 61i across c and −39 + 28i along c."]}, "run_times": {"this_property": ["r²SCAN single point with independent-particle optics (7 atoms, 8×8×8 k-mesh, 109 bands, k·p interpolation between the k-points): 41 s on 4 vCPUs (AMD EPYC)."]}}